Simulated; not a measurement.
{"formula": "MnPt", "space_group": "P4/mmm", "property": "relaxed structure and ground state", "method": {"name": "r²SCANh", "program": "dft", "in_general": "The crystal is relaxed with density functional theory in a plane-wave PAW code, using r²SCANh, a hybrid of r²SCAN with a tenth of exact exchange, with spin. DFT starts from a learned potential's guess (PET-MAD or PET-OMat) where that lies near the starting structure, and from the starting structure too where the guess goes far. A few collinear magnetic orders are tried wherever a moment survives, and the relaxation keeps the starting symmetry unless such an order lowers it. All this is at 0 K, for perfectly ordered crystals, without zero-point energy, spin–orbit coupling, a Hubbard U or long-range dispersion forces. Here r²SCAN relaxes each crystal first and searches its magnetic orders. r²SCANh then relaxes it again on a coarser k-mesh, and its energy is corrected to the usual mesh by the change that r²SCAN shows between the two. That leaves an error of about 2 meV per atom in an insulator, and up to 20 in a metal. Where both functionals give a crystal no moments and a gap of over 0.15 eV, and r²SCAN shows that the coarser mesh displaces its structure, that is corrected in the same way.", "caveats": ["In a magnetic alloy or element, r²SCANh has several states of the d orbitals, and one of lower symmetry may lie below this one. In our tests in HSE06 one did in four of eight such metals, by 0.04 to 0.21 eV per atom. Opposed spins can themselves lower the symmetry and reach such a state, so the difference between the two orders may be off by as much."]}, "notes": ["In a magnetic alloy or element, r²SCANh has several states of the d orbitals, and one of lower symmetry may lie below this one. In our tests in HSE06 one did in four of eight such metals, by 0.04 to 0.21 eV per atom. Opposed spins can themselves lower the symmetry and reach such a state, so the difference between the two orders may be off by as much.", "r²SCANh began from r²SCAN's result, and ran on a coarser k-mesh. Its energy is corrected to the usual mesh by the change that r²SCAN shows between the two, which in a metal leaves it uncertain by 5 to 20 meV per atom."], "structure": {"cell": {"a": 2.858, "c": 3.642}, "sites": [["Mn", "1a", 0, 0, 0], ["Pt", "1d", 0.5, 0.5, 0.5]], "relaxed_in": "r²SCANh", "starting_structure": "a measured one from the Crystallography Open Database", "before_relaxation": {"space_group": "P4/mmm", "cell": {"a": 2.83, "c": 3.66}, "sites": [["Mn", "1a", 0, 0, 0], ["Pt", "1d", 0.5, 0.5, 0.5]]}}, "values": {"volume_Å3_per_atom": 14.87, "density_g_per_cm3": 13.96, "formation_energy_eV_per_atom": -0.843, "band_gap_eV": 0.0, "magnetic_order": "antiferromagnetic", "net_spin_moment_μB_per_formula_unit": 0.0, "largest_atomic_spin_moment_μB": 4.23}, "measured": ["Measured at an unlisted temperature: a = 2.830 Å and c = 3.660 Å (Philosophical Magazine, Serie 8 10, 291, 1964; COD 1523307). The relaxed volume is 1.5% larger."], "notes_on_the_results": {"notes": ["Relaxed MnPt: space group P4/mmm, 2 atoms in the primitive cell, 14.87 Å³ per atom, 13.96 g/cm³", "Neighbours: Mn has 8 Pt at 2.72 Å and 4 Mn at 2.86 Å [cuboctahedron]. Pt has 8 Mn at 2.72 Å and 4 Pt at 2.86 Å [cuboctahedron].", "Formation energy: −0.843 eV per atom, from antiferromagnetic δ-Mn (space group Im-3m, not its usual form) and fcc Pt (space group Fm-3m, ferromagnetic in the lowest state that our search found in r²SCANh, unlike the real metal).", "Magnetism: antiferromagnetic, with no net moment. Spins are opposed in all of the Mn–Mn pairs at 2.86 Å and in none at 3.64 Å. The spins form alternating (110) layers, 2.0 Å apart. The moments within atomic spheres, whose radii are about 0.4 of each atom's shortest bond and so grow with it, are Mn ±4.23 μB. r²SCAN searched the magnetic orders from 14 collinear starts, and its best with opposed spins was then relaxed in r²SCANh, as were parallel spins. In r²SCANh it lies 140 meV per Mn below them, give or take 40 on these k-meshes. In r²SCAN itself, the best order with opposed spins lies 185 meV per Mn below parallel spins.", "r²SCAN had relaxed the crystal to 14.69 Å³ per atom.", "Band gap (r²SCANh): none, so it is a metal."]}, "run_times": {"this_calculation": ["r²SCAN single point, 22 runs (spin-polarised): from 5 s (2 atoms, 1,728 k-points) to 34 s (8 atoms, 432 k-points, light settings) on 4 vCPUs, summing to 5.5 min.", "r²SCAN relaxation, 3 runs (spin-polarised): from 11 s (4 atoms, 640 k-points, 5 steps) to 32 s (2 atoms, 2,880 k-points, 6 steps) on 4 vCPUs (Intel Xeon), summing to 67 s.", "r²SCAN relaxation, 3 runs (spin-polarised): from 6 s (4 atoms, 640 k-points, 7 steps) to 15 s (4 atoms, 3,528 k-points, 5 steps) on 16 vCPUs (Intel Xeon), summing to 29 s.", "r²SCAN single point (2 atoms, 1,728 k-points, spin-polarised, light settings): 8 s on 4 vCPUs (Intel Xeon).", "r²SCANh single point, 4 runs (spin-polarised): from 93 s (4 atoms, 864 k-points) to 1.9 min (2 atoms, 1,728 k-points) on 16 vCPUs (AMD EPYC), summing to 7.0 min.", "r²SCANh relaxation, 2 runs (spin-polarised): 8.4 min (4 atoms, 864 k-points, 4 steps) and 14 min (2 atoms, 1,728 k-points, 5 steps) on 16 vCPUs (Intel Xeon).", "Together these used 8.5 vCPU-hours."]}}